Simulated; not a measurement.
{"formula": "Ca3CuIn3Si2", "space_group": "P-62m", "property": "relaxed structure and formation energy", "method": {"name": "r²SCAN", "program": "dft", "known_error": "On alloys and other crystals with few anions or none in our tests, it missed measured formation enthalpies by 0.05 eV per atom and volumes by 1.5% on average. Its competing phases and elements may have used any of our builds. Put on one zero, their energies agreed within 0.13 meV per atom in nine of ten, but about one magnetic run in fifty ended in another state."}, "notes": ["A learned potential took the relaxation's first steps, and DFT finished it. No distortion of lower symmetry was looked for, except any that an order of spins or orbitals brings, so the crystal may be unstable against one.", "The hull is built from a list of measured and predicted phases of these elements, in the same method. Most of those were relaxed by a learned potential and then loosely by DFT, which in a few left the potential's cell as it was.", "In our tests the cohesive energies of 22 transition metals missed by 0.4 eV per atom on average, and a compound carries its elements' errors in proportion.", "The states at the Fermi level are averaged over about 0.1 eV.", "The formation energy is relative to fcc Ca, fcc Cu, tetragonal In and diamond Si.", "Our list of phases has no other structure of this formula, so none was compared."], "structure": {"cell": {"a": 7.273, "c": 4.406}, "sites": [["Ca", "3f", 0.4159, 0, 0], ["Cu", "1a", 0, 0, 0], ["In", "3g", 0.7538, 0, 0.5], ["Si", "2d", "1/3", "2/3", 0.5]], "relaxed_in": "r²SCAN", "before_relaxation": {"source": "a guess, made by putting other elements into a known structure and scaling its cell", "space_group": "P-62m", "cell": {"a": 7.214, "c": 4.572}, "sites": [["Ca", "3f", 0.4285, 0, 0], ["Cu", "1a", 0, 0, 0], ["In", "3g", 0.7614, 0, 0.5], ["Si", "2d", "1/3", "2/3", 0.5]]}}, "values": {"formation_energy_eV_per_atom": -0.467, "energy_above_hull_meV_per_atom": 94, "cohesive_energy_eV_per_atom": 3.43, "band_gap_eV": 0.0, "states_at_fermi_level_per_eV_per_atom": 0.19, "unenhanced_sommerfeld_coefficient_mJ_per_K2_per_mol_of_atoms": 0.45, "density_g_per_cm3": 4.81, "volume_Å3_per_atom": 22.43, "magnetic_order": "none", "dimensions_of_bonding": 3, "is_polar": false, "nearest_neighbours_Å": {"In–Si": 2.8, "Cu–In": 2.84, "Ca–Cu": 3.02}, "neighbours": {"Ca": "1 Cu at 3.02 Å, 4 Si at 3.10 Å, 6 In (2 at 3.30 and 4 at 3.43 Å) and 4 Ca at 3.79 Å", "Cu": "6 In at 2.84 Å and 3 Ca at 3.02 Å", "In": "2 Si at 2.80 Å, 2 Cu at 2.84 Å, 2 In at 3.10 Å and 6 Ca (2 at 3.30 and 4 at 3.43 Å)", "Si": "3 In at 2.80 Å and 6 Ca at 3.10 Å"}, "lowest_mixture_of_other_formulas": [{"formula": "CaIn2", "space_group": "P6_3/mmc", "share_of_atoms": 0.417, "formation_energy_eV_per_atom": -0.594, "structure_is_from": "the Materials Project"}, {"formula": "Ca2CuSi3", "space_group": "Fmmm", "share_of_atoms": 0.333, "formation_energy_eV_per_atom": -0.568, "structure_is_by_analogy": true}, {"formula": "CaCu2Si2", "space_group": "I4/mmm", "share_of_atoms": 0.139, "formation_energy_eV_per_atom": -0.432, "structure_is_from": "the Materials Project"}, {"formula": "CaIn", "space_group": "I4/mmm", "share_of_atoms": 0.111, "formation_energy_eV_per_atom": -0.586, "structure_is_from": "the Materials Project"}], "energy_above_that_mixture_meV_per_atom": 94}, "notes_on_the_results": {"notes": ["No moments survive from a start with parallel spins.", "Its electrons could fill whole bands, but these overlap the next by at least 1.07 eV."]}, "run_times": {"relaxation_and_ground_state": ["The learned potential PET-MAD, first guess at the structure, which DFT may not use (9 atoms): 7 s on 4 vCPUs (AMD EPYC).", "r²SCAN single point, 4 runs (9 atoms): from 6 s (200 k-points, light settings) to 12 s (80 k-points, spin-polarised) on 4 vCPUs (AMD EPYC), summing to 38 s.", "r²SCAN relaxation (9 atoms, 225 k-points, 4 steps): 17 s on 4 vCPUs (AMD EPYC).", "r²SCAN relaxation (9 atoms, 539 k-points, 4 steps): 11 s on 16 vCPUs (AMD EPYC).", "r²SCAN single point with band energies (9 atoms, 324 k-points, bands at 116 k-points): 13 s on 16 vCPUs (AMD EPYC).", "Together these used 11 vCPU-minutes."]}}